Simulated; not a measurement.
{"formula": "Rh2CrAl", "space_group": "Fm-3m", "property": "plasma frequency and Fermi velocity", "method": {"name": "r²SCAN", "program": "The DFT code and BoltzTraP2 26.3.1", "known_error": "In our tests on 28 metals, its plasma frequencies missed the measured ones by 13% in the median and were mostly too high, most of all in the magnets Fe and FeSn, at 1.7 and 2.6 times the measured."}, "notes": ["BoltzTraP2 interpolated the bands from 1398 irreducible k-points. The sums over the Fermi surface are at 300 K, without spin–orbit coupling, averaged over magnetic domains. The plasma frequency is Drude's, unscreened. All electrons are taken to have one mean free path λ, which isn't calculated. Correlations that make electrons heavier are left out.", "These are the figures of the magnetic order that is given, and can change much with that order.", "The remaining notes are on the crystal's structure and ground state.", "r²SCAN puts the magnetic metals Cr, Fe and Co too low in energy beside many of their compounds, so one that has been made can seem unstable, most of all where that element is among its competing phases.", "r²SCAN can give a metal moments that are too large, or that the real one lacks, and can choose the wrong order."], "caution": "The crystal's structure or ground state is in some doubt; see the notes after the results.", "values": {"plasma_frequency_eV": 2.22, "rms_fermi_velocity_1e5_m_per_s": 1.64, "resistivity_times_mean_free_path_1e-16_ohm_m2": 18.1}, "structure": {"cell": {"a": 6.007}, "sites": [["Rh", "8c", 0.25, 0.25, 0.25], ["Cr", "4a", 0, 0, 0], ["Al", "4b", 0.5, 0.5, 0.5]], "relaxed_in": "r²SCAN", "starting_structure": "a calculated one from the Alexandria database"}, "ground_state": {"method": "r²SCAN", "program": "dft", "energy_above_hull_meV_per_atom": 17, "magnetic_order": "antiferromagnetic"}, "notes_on_the_results": {"notes": ["On their own k-mesh, these sums have 0.96 states per eV and atom at the Fermi level.", "The remaining notes are on the crystal's structure and ground state.", "The crystal's relaxation began in space group I4/mmm with 4 atoms in the primitive cell, and ended within 0.03 Å of the higher symmetry of space group Fm-3m.", "In its magnetic order, a distortion strains the crystal by up to 0.2%, which is averaged out in the structure that is given."]}, "run_times": {"this_property": ["r²SCAN single point with band energies, 6 runs (8 atoms, 800 k-points, spin-polarised): from 73 s (bands at 204 k-points) to 1.7 min (bands at 320 k-points) on 16 vCPUs (Intel Xeon), summing to 8.3 min.", "BoltzTraP2, band interpolation and Boltzmann transport, 3 runs (8 atoms, 14 bands): from 6 s (554 irreducible k-points) to 18 s (1,398 irreducible k-points) on 4 vCPUs (Intel Xeon), summing to 31 s.", "Together these used 2.3 vCPU-hours."]}}